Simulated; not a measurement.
{"formula": "Sr3Fe2O5", "space_group": "Cmmm", "property": "magnetic ground state among collinear orders", "method": {"name": "r²SCAN+U (U = 2.5 eV on Fe)", "program": "dft", "known_error": "On oxides and halides with a U in our tests, it told rightly whether a magnet has a net moment or is an antiferromagnet in 158 of 184, missed measured ordered moments by 0.3 μB on average, and gave an order to 10 of 11 that really have none. Its competing phases and elements may have used one too. Put on one zero, their energies agreed within 0.13 meV per atom in nine of ten, but about one magnetic run in fifty ended in another state."}, "notes": ["The moments are spins alone, and a site's is that within a sphere whose radius is about 0.4 of its atom's shortest bond.", "A label such as O3 counts that element's sites, in the structure's order.", "A real form can lie above another if it is made at high pressure or temperature. DFT can also misrank two forms, as r²SCAN puts rutile above anatase, and hcp Co above bcc.", "In our tests on oxides, the gap in r²SCAN with a U missed measured ones by 0.5 eV on average, and was about as often too wide as too narrow."], "caution": "Some of these results are doubtful; see the notes after them.", "values": {"magnetic_order": "antiferromagnetic", "kind_of_order_is_decided_in_this_method": true, "net_moment_μB_per_formula_unit": 0.0, "site_moments_μB": {"Fe": [3.37, -3.37], "O3": [0.08, -0.08]}, "list_of_orders": [{"order": "the ground state's order (spins opposed in all of the Fe–Fe pairs at 3.36 Å and all at 4.05 Å)", "energy_meV_per_magnetic_atom": -101}, {"order": "spins opposed in half of the Fe–Fe pairs at 3.36 Å and all at 4.05 Å", "energy_meV_per_magnetic_atom": -89}, {"order": "spins opposed in all of the Fe–Fe pairs at 3.36 Å and 2/3 at 4.05 Å", "energy_meV_per_magnetic_atom": -82}, {"order": "spins opposed in none of the Fe–Fe pairs at 3.36 Å and all at 4.05 Å", "energy_meV_per_magnetic_atom": -76}, {"order": "parallel spins", "energy_meV_per_magnetic_atom": 0}]}, "structure": {"cell": {"a": 4.047, "b": 20.872, "c": 3.361}, "sites": [["Sr", "2a", 0, 0, 0], ["Sr", "4i", 0, 0.1878, 0], ["Fe", "4j", 0, 0.4035, 0.5], ["O", "2c", 0.5, 0, 0.5], ["O", "4j", 0, 0.0958, 0.5], ["O", "4j", 0, 0.3083, 0.5]], "relaxed_in": "r²SCAN+U (U = 2.5 eV on Fe)", "starting_structure": "a calculated one from the Materials Project"}, "ground_state": {"method": "r²SCAN+U", "program": "dft", "energy_above_hull_meV_per_atom": 88}, "notes_on_the_results": {"notes": ["By their coarse meshes of k-points, the list's energies can be several meV off.", "Another structure of this formula, one from the Materials Project in space group Immm, lies 73 meV per atom below the crystal.", "The lowest calculated mixture of competing phases rests on the fitted energy of Fe, with which that metal's compounds are usually off by 0.1 eV for each of its atoms, and seldom by over 0.3. Alloys and other metal-rich compounds of Fe are left out in r²SCAN+U, and one of them might lower the mixture.", "Spins are opposed in all of the Fe–Fe pairs at 3.36 Å and in all at 4.03 Å. The pairs that O bridges at over 140° are Fe–O–Fe at 4.03 Å (180°) and 4.05 Å (179°), all opposed.", "This is the lowest state found from 14 collinear starts. The list's distances and energies, per Fe, are from rougher runs with fewer k-points, on the structure relaxed from parallel spins. With the two compared states relaxed and with the full k-points, this state lies 102 meV per Fe below parallel spins. The list leaves out further states, from −60 up.", "The electrons with a U may settle in several states, and this is the lowest that a search found in this cell."]}}